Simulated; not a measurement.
{"formula": "BeCN2", "space_group": "I-42d", "property": "point defect", "of": {"defect": "Mg on Be's site"}, "method": {"name": "r²SCAN supercell at one k-point, searched from several starting structures in PBEsol, relaxed in VASP, given its energies by single points in our DFT code, corrected for its size, and set against HSE06's band edges", "program": "VASP 6.6.1 for the supercells' structures, with our DFT code for their energies, our DFT code for the band edges and the permittivity, and pydefect 0.10.1 for the correction", "known_error": "This sort of defect wasn't checked systematically, but donors' levels deeper than 0.1 eV were 0.4 eV from measured ones on average, and anion vacancies' 0.6 eV; formation energies were 0.5 eV off for Schottky and Frenkel pairs, nearly all in halides, and a like calculation of neutral oxygen vacancies was 0.8 eV off. All those tests but the oxygen vacancies' had VASP's energies for the supercells, and not our DFT code's. The cells weren't relaxed again in our DFT code, which would usually change the energies only slightly."}, "notes": ["Charges from +2 to −4 were calculated, in a supercell of 128 atoms whose images lie 10.9 Å apart. There, at one mean-value k-point, away from Γ, VASP relaxed 24 defect structures with PBEsol, and then, with r²SCAN, the best at each charge that the defect held. A relaxation stops, often at its first step in the second functional, once it is predicted to gain under 4 meV more in the first or 8 meV in the second, and that gain is counted. One that runs out of steps may have up to 50 meV left. The size correction (after Kumagai and Oba) uses a static permittivity of 5.3 to 9.0 by axis.", "The remaining notes are on the crystal's structure and ground state.", "The gap in r²SCAN is typically 20 to 30% too narrow, by our tests."], "caution": "Some of these results are doubtful; see the notes after them.", "values": {"host_band_gap_eV": 5.8, "stable_charges": [0], "further_charges_may_be_stable": true, "transition_levels": [], "formation_energy_with_fermi_level_at_valence_band_top_eV": {"0": 0.65}, "formation_energy_with_fermi_level_in_mid_gap_eV": 0.65, "growth_for_these_energies": {"chemical_potentials_from_elements_at_0_K_eV": {"Mg": -2.86, "Be": -1.98}, "in_equilibrium_with": ["elemental C", "solid Be₃N₂ from the Materials Project", "solid MgCN₂ from the Materials Project"]}}, "structure": {"cell": {"a": 7.723, "c": 5.052}, "sites": [["Be", "8d", 0.0525, 0.25, 0.125], ["C", "8d", 0.5625, 0.25, 0.125], ["N", "16e", 0.0708, 0.6977, 0.3977]], "relaxed_in": "r²SCAN", "starting_structure": "a guess, made by putting other elements into another crystal's structure, and relaxing or resizing it with learned potentials"}, "ground_state": {"method": "r²SCAN", "program": "our DFT code", "energy_above_hull_meV_per_atom": 61, "magnetic_order": "none"}, "notes_on_the_results": {"notes": ["Aligned by the mean electrostatic potential, HSE06's valence-band top lies 0.56 eV below r²SCAN's, and its conduction-band bottom 0.34 eV above r²SCAN's, whose gap is 4.90 eV with the supercell's settings. Unless it is said below, a deep level stays put while those edges move, so its depth changes by that edge's shift.", "The formation energies and levels are from single points in our DFT code with r²SCAN, at the same k-point, on the structures that VASP relaxed: the perfect cell's and the defect's at charges of 0, −1, −2, −3 and −4, and also as the trapped hole distorts it. The elements' energies are our DFT code's too, as the chemical potentials are. The structures, the spins, the orbitals that decide which states count and the relaxation that follows a capture are VASP's. So are r²SCAN's own gap and band edges above, and the energy by which the perfect crystal traps a carrier, which therefore compares only roughly with the energies here.", "At a charge of 0, it has 4 N at 2.00 to 2.07 Å, where Be had 4 N at 1.72 to 1.78 Å. At a charge of −2, it has 4 N at 1.97 to 2.14 Å, where Be had 4 N at 1.72 to 1.78 Å, and 2 C atoms have moved 0.7 to 0.8 Å off their sites. At a charge of −4, it has 4 N at 1.95 to 2.11 Å, where Be had 4 N at 1.72 to 1.78 Å (of which 1 N is now 3.02 Å away), and lies 1.0 Å off the site, and 2 C atoms have moved 0.8 to 0.9 Å off their sites. At a charge of +1 the defect has the localised hole. 44% of its orbital is on one N, with 40% on another N nearby. The first N's bond to C, of 1.21 Å, lengthens by 0.02 Å, its bond to Be, of 1.71 Å, lengthens by 0.05 Å, and its bond to Mg, of 2.00 Å, lengthens by 0.04 Å. Farther out, one Be at 3.32 Å moves most, by 0.92 Å.", "By these energies the crystal can't form from N₂ at 1000 K and 1 bar (−1.03 eV for N), so the growth that needs the least of that gas is taken, whether or not it is the best.", "The following capture's numbers are only for information, and aren't settled, since the energy of one of its two charges isn't. At a charge of +1 the defect can capture an electron from the conduction-band bottom, which frees 5.34 eV. The atoms then move, by 4.0 amu^½ Å in mass-weighted distance, and give 1.41 eV to phonons, so the emission peaks at 3.93 eV. Of that relaxation, 0.24 eV is the correction for the cell's size, mostly for the ions' polarisation beyond it. The motion and its forces are only those within the cell. By the forces that set off that motion, the phonons' mean energy is 57 meV, and so the Huang–Rhys factor is 25. That makes the band 0.67 eV wide at half its height in the cold, and 0.75 eV at 300 K. The two states' parabolas cross 2.7 eV up, which is the classical barrier to capture without light. Any error in HSE06's gap passes into these energies.", "At a charge of −2, but for the move of the conduction-band bottom to HSE06's, electrons are bound hardly more deeply than in the perfect crystal, if at all, and may lie on the host. So that charge isn't counted. A hole traps itself beside it by 0.47 eV, and in the perfect crystal by 0.51 eV, both by VASP, so the defect hardly binds it, and the energy and levels at a charge of +1 aren't counted. Whether a charge more negative than 0 is stable isn't known, since that turns on an energy that this method can't give.", "A localised carrier's energy is from an orbital of the distorted cell without it, and moves with its band edge from r²SCAN to HSE06.", "The supercell's shape and volume were held, and the strain around this Mg reaches its images, so the formation energies may be too high or too low.", "An electron that might trap itself beside it wasn't sought. This Mg has its usual valence at a charge of 0, so at −2 and −4 the last electrons may be trapped on the host's atoms beside it. Only the nearest neighbours are listed, so longer bonds may be left out. HSE06 often makes so wide a gap too narrow, by a few tenths of an eV or, in the widest, by over 2 eV, so levels may lie further from one edge or both than is given, and one just inside the true gap may be missed. The edges' error also passes into the formation energies of charged states, and of those with a shallow or localised carrier.", "At one or more charges, the potentials at the distant atoms, on which the correction for the supercell's size is aligned, disagree among themselves. So that correction is unusually uncertain there, and the values that it's likeliest to spoil aren't given.", "The remaining notes are on the crystal's structure and ground state.", "The crystal lies 61 meV per atom above another structure of this formula, one from our own calculations in space group Cmc2_1."]}, "run_times": {"this_property": ["Our DFT code, r²SCAN single point, 8 runs: from 6 s (16 atoms, 81 k-points) to 63 s (128 atoms, 1 k-point, spin-polarised, charged cell) on 4 vCPUs, summing to 4.2 min.", "Our DFT code, HSE06 single point with band energies (16 atoms, 45 k-points, bands at 3 k-points): 34 s on 16 vCPUs (AMD EPYC).", "Our DFT code, r²SCAN single point with band energies, 2 runs (16 atoms, 6×6×6 k-mesh): 9 s (bands at 4 k-points) and 12 s (bands at 18 k-points) on 4 vCPUs.", "Our DFT code, r²SCAN DFPT Γ-point phonons, permittivity and Born charges with their ground state (16 atoms, 81 k-points, further k-points of its own for the field's response): 21 s on 16 vCPUs (AMD EPYC).", "pydefect, finite-size charge corrections, 30 runs: 2 to 11 s each on 4 vCPUs (AMD EPYC), summing to 93 s.", "Its runs, timed or not, include those on the perfect crystal, and any on an element, but not those behind its hull of competing phases."]}}